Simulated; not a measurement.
{"formula": "La3GaSb", "space_group": "P2_1/m", "property": "electric field gradients and quadrupole couplings", "method": {"name": "r²SCAN+rVV10", "program": "dft", "known_error": "In our tests on 74 crystals, none a known magnet or with a U, 83 quadrupole couplings lay typically 10% from the measured ones, but small ones can be far off, and in four salts with nearly degenerate d orbitals Fe's Mössbauer splittings were mostly 1.6 to 3 times too large."}, "notes": ["The gradients are for atoms at rest. Vzz is the tensor's principal value of largest size. A coupling is the size of eQVzz/h, for the isotope's tabulated quadrupole moment Q (Stone, IAEA, INDC(NDS)-0833, 2021). A site's number counts its element's sites in the structure's order.", "Spin–orbit coupling is left out, which can move the gradients at and beside Sb. In our tests it moved some heavy elements' by next to nothing, and Bi's in Bi₂Se₃ by over half.", "At La1, La2, La3 and Ga, a coarser mesh of k-points may change the gradient by up to a quarter, or by 0.04 × 10²¹ V/m² where it is small.", "The gradients are those of the magnetic state, whose order, uneven filling of the orbitals or slight distortion can give a site a gradient or an asymmetry that the structure's symmetry forbids. Where it makes a site's atoms differ, the largest is given. An NQR line leaves out the hyperfine field of that order, which would split it.", "The remaining notes are on the crystal's structure and ground state.", "r²SCAN+rVV10 can give a metal moments that are too large, or that the real one lacks, and can choose the wrong order."], "caution": "Some of these results are doubtful; see the notes after them.", "structure": {"cell": {"a": 8.528, "b": 4.297, "c": 8.992, "beta": 104.55}, "sites": [["La", "2e", 0.1044, 0.25, 0.239], ["La", "2e", 0.297, 0.25, 0.9414], ["La", "2e", 0.6656, 0.25, 0.4138], ["Ga", "2e", 0.0542, 0.25, 0.5868], ["Sb", "2e", 0.6033, 0.25, 0.7716]], "relaxed_in": "r²SCAN+rVV10", "starting_structure": "a calculated one from the Alexandria database"}, "values": {"sites": {"La1": {"Vzz_1e21_V_per_m2": 11.9, "asymmetry": 0.6, "isotope": "139La", "quadrupole_coupling_size_MHz": 59.0, "highest_NQR_line_MHz": 12.2}, "La2": {"Vzz_1e21_V_per_m2": 13.6, "asymmetry": 0.71, "isotope": "139La", "quadrupole_coupling_size_MHz": 67.7, "highest_NQR_line_MHz": 13.7}, "La3": {"Vzz_1e21_V_per_m2": 9.64, "asymmetry": 0.21, "isotope": "139La", "quadrupole_coupling_size_MHz": 48.0, "highest_NQR_line_MHz": 10.2}, "Ga": {"Vzz_1e21_V_per_m2": -4.14, "asymmetry": 0.86, "isotope": "69Ga", "quadrupole_coupling_size_MHz": 17.1, "highest_NQR_line_MHz": 9.57}, "Sb": {"Vzz_1e21_V_per_m2": -2.94, "asymmetry": 0.93, "Vzz_axis": "along b", "isotope": "121Sb", "quadrupole_coupling_size_MHz": 38.7, "highest_NQR_line_MHz": 10.3}}}, "ground_state": {"method": "r²SCAN+rVV10", "program": "dft", "energy_above_hull_meV_per_atom": 25, "magnetic_order": "ferromagnetic"}, "notes_on_the_results": {"notes": ["By Löwdin's projections, Sb's p orbital along the axis of Vzz holds 1.26 electrons, and the two across it 1.25 each on average. These counts move charge from anions to cations, so they compare only between sites with like neighbours, and to about 0.03 electron. In our tests an imbalance of under 0.2 electron followed the gradient poorly.", "Where the asymmetry is near 1, Vzz's sign and axis say little."]}, "run_times": {"this_property": ["r²SCAN+rVV10 single point with electric field gradients, 2 runs (10 atoms, spin-polarised): 62 s (616 k-points) and 3.8 min (1,260 k-points) on 16 vCPUs (AMD EPYC).", "r²SCAN+rVV10 single point (10 atoms, 288 k-points, spin-polarised): 75 s on 16 vCPUs (AMD EPYC).", "Together these used 98 vCPU-minutes."]}}